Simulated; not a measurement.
{"material": "amorphous Ta₂Ti₂O₉ on monolayer MoS₂", "family": "amorphous insulators on monolayer channels", "design": {"channel": "MoS2", "host": "Ta", "guest": "Ti", "share": 0.5, "nitrogen": 0}, "what": "one cell of amorphous Ta₂Ti₂O₉", "formula": "Ta16Ti16O72", "method": "Quenched from the melt with the learned potential PET-MAD, which also gave the vibrations, and relaxed with its cell in r²SCAN (our DFT code). The gap with vibrations is from one snapshot, so its difference from the gap at rest is noisy. A gap is at Γ. It passes over one filled level for every 20 anions, and up to as many empty ones that are spread over fewer than ten atoms. The optical permittivity is from r²SCAN in VASP.", "check_against_measurements": {"summary": "This method failed its check, against 20 barriers for holes by photoemission on MoS₂ and WS₂ of one or more layers. A change of insulator was 1.31 eV off (root mean square), where 0.5 was allowed and predicting no change gives 1.28. The values were 1.0 eV off, and the worst, one each of TiO₂ and ZnO, 2.5 eV. Three changes of channel on silica were 0.95 eV off, against 0.57. Six conduction edges by internal photoemission were from 0.4 eV too low to 1.4 eV too high. These figures are from before hydrogen was tethered to the anions in the melt. The channel's gap, which the barrier for electrons subtracts, is unchecked, as are the density, the permittivity and the bonds.", "properties": {}}, "caveats": ["By our own rule, a cell is partly crystallised if its cations' strongest Bragg peak is over half a perfect crystal's. Glassy ones have 0.15 to 0.4 of it, and some lie between.", "The hybrid's gaps of these glasses can miss those of real films by about 2 eV either way. Silica's is 9.9 eV against a measured 8.9 (Afanas'ev and Stesmans, 2000)."], "quench_ps": 14.1, "partly_crystallised": false, "density_g_cm3": 5.297, "optical_permittivity_zz": 4.224, "gap_ev": {"r2scan": 3.501, "hse06": 4.57, "dielectric_dependent_pbe0": 5.208, "dielectric_dependent_pbe0_with_vibrations": 5.179}, "cations": {"Ta": {"anions_around": 5.562, "median_bond_angstrom": 1.939}, "Ti": {"anions_around": 5.062, "median_bond_angstrom": 1.898}}, "largest_force_left_ev_angstrom": 0.026, "structure_from_learned_potential": {"lattice_angstrom": [[11.481, 0.0, 0.0], [0.0, 11.481, 0.0], [0.0, 0.0, 11.481]], "sites_fractional": [["O", 0.0745, 0.5299, 0.646], ["Ta", 0.3904, 0.986, 0.3298], ["Ti", 0.2361, 0.936, 0.1121], ["O", 0.3443, 0.578, 0.5542], ["Ta", 0.5449, 0.218, 0.3272], ["O", 0.1521, 0.4388, 0.194], ["O", 0.9572, 0.1227, 0.3447], ["Ta", 0.0279, 0.2038, 0.4758], ["O", 0.285, 0.6606, 0.2425], ["O", 0.9098, 0.8788, 0.6612], ["Ti", 0.1451, 0.6772, 0.3162], ["O", 0.0068, 0.6891, 0.2312], ["O", 0.7151, 0.5043, 0.1924], ["O", 0.3303, 0.0497, 0.0274], ["O", 0.1316, 0.5912, 0.4455], ["Ti", 0.2113, 0.6992, 0.9272], ["O", 0.4888, 0.0802, 0.2187], ["O", 0.7133, 0.7385, 0.5976], ["Ti", 0.2151, 0.9449, 0.5822], ["O", 0.112, 0.0409, 0.4997], ["O", 0.538, 0.3679, 0.3914], ["Ta", 0.433, 0.1676, 0.0726], ["O", 0.1616, 0.5789, 0.0061], ["O", 0.6434, 0.665, 0.9842], ["O", 0.8171, 0.74, 0.8225], ["O", 0.9287, 0.9172, 0.4147], ["O", 0.0605, 0.9693, 0.8016], ["O", 0.0402, 0.2782, 0.0786], ["O", 0.9583, 0.2044, 0.8505], ["O", 0.7652, 0.7193, 0.3376], ["Ti", 0.1131, 0.2934, 0.7909], ["Ti", 0.4254, 0.6955, 0.18], ["Ti", 0.0689, 0.4468, 0.0529], ["O", 0.0784, 0.4047, 0.8903], ["O", 0.9706, 0.3557, 0.4873], ["O", 0.4862, 0.624, 0.3351], ["O", 0.5754, 0.7744, 0.1804], ["Ti", 0.992, 0.8148, 0.1149], ["O", 0.6866, 0.9201, 0.9635], ["Ta", 0.8731, 0.1649, 0.7057], ["O", 0.8704, 0.1189, 0.5446], ["O", 0.1784, 0.7897, 0.6067], ["O", 0.3376, 0.2537, 0.1901], ["O", 0.4796, 0.5435, 0.1172], ["O", 0.5608, 0.2879, 0.1659], ["Ti", 0.0121, 0.1537, 0.9992], ["Ta", 0.7293, 0.0891, 0.9528], ["O", 0.3857, 0.4893, 0.8728], ["O", 0.2741, 0.0142, 0.7134], ["Ti", 0.9619, 0.8323, 0.8142], ["Ta", 0.4521, 0.5112, 0.4394], ["O", 0.689, 0.1631, 0.3712], ["Ti", 0.3891, 0.347, 0.8122], ["Ti", 0.0687, 0.9647, 0.3468], ["O", 0.0697, 0.7313, 0.8455], ["Ta", 0.6731, 0.5956, 0.6647], ["O", 0.2568, 0.3305, 0.7272], ["O", 0.3977, 0.2638, 0.9462], ["Ti", 0.5953, 0.4381, 0.1146], ["O", 0.5174, 0.8904, 0.3694], ["O", 0.7742, 0.2864, 0.6979], ["O", 0.2586, 0.8715, 0.9251], ["O", 0.8175, 0.5251, 0.5894], ["O", 0.7814, 0.0577, 0.7948], ["Ti", 0.6731, 0.3564, 0.8154], ["Ta", 0.4984, 0.5972, 0.927], ["O", 0.7498, 0.9697, 0.2463], ["O", 0.0383, 0.217, 0.6526], ["Ta", 0.9597, 0.5234, 0.5171], ["O", 0.5491, 0.6429, 0.7757], ["O", 0.327, 0.9411, 0.4781], ["Ti", 0.2373, 0.3393, 0.2786], ["Ta", 0.8512, 0.5936, 0.2237], ["O", 0.1495, 0.7971, 0.0876], ["Ta", 0.7583, 0.7775, 0.9683], ["Ta", 0.2019, 0.0119, 0.8645], ["Ta", 0.6622, 0.8421, 0.2993], ["O", 0.3884, 0.6987, 0.0011], ["O", 0.9426, 0.6937, 0.5074], ["O", 0.2613, 0.6463, 0.7781], ["O", 0.1566, 0.2499, 0.3872], ["Ta", 0.845, 0.819, 0.5294], ["O", 0.7302, 0.4986, 0.7875], ["O", 0.3243, 0.4307, 0.3719], ["Ti", 0.8081, 0.0463, 0.3823], ["O", 0.8324, 0.7357, 0.1159], ["O", 0.1424, 0.8278, 0.3691], ["O", 0.8616, 0.0981, 0.0441], ["O", 0.2257, 0.0159, 0.2608], ["Ta", 0.2066, 0.6294, 0.6266], ["O", 0.432, 0.1349, 0.413], ["O", 0.9085, 0.5209, 0.3534], ["O", 0.9221, 0.865, 0.9709], ["O", 0.7247, 0.2522, 0.9226], ["O", 0.5734, 0.1092, 0.0067], ["O", 0.5948, 0.4418, 0.9566], ["O", 0.1121, 0.0249, 0.0271], ["O", 0.9998, 0.9372, 0.2029], ["O", 0.5737, 0.5259, 0.5596], ["O", 0.5325, 0.3313, 0.7457], ["O", 0.7233, 0.9272, 0.4603], ["O", 0.9329, 0.5123, 0.1005], ["O", 0.1728, 0.1796, 0.8868], ["O", 0.3654, 0.8683, 0.1914]]}, "structure_after_r2scan": {"lattice_angstrom": [[11.461, -0.069, -0.151], [-0.069, 11.589, -0.364], [-0.151, -0.364, 11.373]], "sites_fractional": [["O", 0.082, 0.531, 0.6438], ["Ta", 0.3921, 0.9961, 0.3303], ["Ti", 0.237, 0.9334, 0.1065], ["O", 0.3511, 0.5719, 0.5593], ["Ta", 0.5521, 0.2229, 0.3291], ["O", 0.1554, 0.447, 0.1938], ["O", 0.9596, 0.1196, 0.3418], ["Ta", 0.0301, 0.2109, 0.4741], ["O", 0.2809, 0.6723, 0.2543], ["O", 0.9075, 0.8801, 0.6618], ["Ti", 0.1443, 0.6864, 0.3291], ["O", 0.0082, 0.6907, 0.2355], ["O", 0.7081, 0.51, 0.1912], ["O", 0.3316, 0.0438, 0.0154], ["O", 0.1366, 0.5924, 0.4474], ["Ti", 0.2058, 0.6965, 0.9275], ["O", 0.482, 0.088, 0.2162], ["O", 0.7161, 0.7404, 0.5909], ["Ti", 0.2162, 0.9399, 0.5685], ["O", 0.1165, 0.0503, 0.4989], ["O", 0.5527, 0.3737, 0.3973], ["Ta", 0.4313, 0.168, 0.0686], ["O", 0.1472, 0.5821, 0.0041], ["O", 0.6345, 0.6721, 0.989], ["O", 0.7996, 0.7298, 0.8127], ["O", 0.9296, 0.9187, 0.4151], ["O", 0.0551, 0.9625, 0.8174], ["O", 0.04, 0.2794, 0.0812], ["O", 0.9606, 0.1954, 0.8488], ["O", 0.7716, 0.7245, 0.3415], ["Ti", 0.1156, 0.2795, 0.7943], ["Ti", 0.4192, 0.6957, 0.1819], ["Ti", 0.0682, 0.4482, 0.0541], ["O", 0.0813, 0.3962, 0.891], ["O", 0.9635, 0.3572, 0.4844], ["O", 0.4875, 0.6258, 0.3425], ["O", 0.5675, 0.7666, 0.1855], ["Ti", 0.9899, 0.8053, 0.1164], ["O", 0.6923, 0.9212, 0.9576], ["Ta", 0.868, 0.1633, 0.7046], ["O", 0.8682, 0.1185, 0.5389], ["O", 0.1961, 0.787, 0.6088], ["O", 0.3202, 0.2497, 0.1753], ["O", 0.4709, 0.5433, 0.1171], ["O", 0.5501, 0.2924, 0.1677], ["Ti", 0.0159, 0.15, 0.0012], ["Ta", 0.7265, 0.0924, 0.9467], ["O", 0.3843, 0.4796, 0.865], ["O", 0.2641, 0.0089, 0.7129], ["Ti", 0.9595, 0.8266, 0.8095], ["Ta", 0.4624, 0.5145, 0.4425], ["O", 0.6961, 0.1636, 0.3648], ["Ti", 0.3941, 0.3346, 0.8056], ["Ti", 0.0683, 0.969, 0.3487], ["O", 0.0672, 0.7253, 0.8284], ["Ta", 0.6853, 0.6087, 0.6784], ["O", 0.2582, 0.3053, 0.7257], ["O", 0.404, 0.2593, 0.9409], ["Ti", 0.5852, 0.4394, 0.1138], ["O", 0.5197, 0.9048, 0.3665], ["O", 0.7771, 0.2877, 0.6983], ["O", 0.252, 0.8647, 0.9255], ["O", 0.8277, 0.5364, 0.6011], ["O", 0.7683, 0.0613, 0.7839], ["Ti", 0.6747, 0.3572, 0.8148], ["Ta", 0.4928, 0.5954, 0.9238], ["O", 0.7472, 0.9605, 0.2437], ["O", 0.0328, 0.2221, 0.6509], ["Ta", 0.9619, 0.5259, 0.5185], ["O", 0.5465, 0.6439, 0.7793], ["O", 0.3372, 0.9537, 0.4816], ["Ti", 0.234, 0.341, 0.2738], ["Ta", 0.85, 0.594, 0.2235], ["O", 0.1478, 0.7956, 0.0858], ["Ta", 0.754, 0.7769, 0.9657], ["Ta", 0.2053, 0.0068, 0.8666], ["Ta", 0.662, 0.8426, 0.3032], ["O", 0.38, 0.6933, 0.0062], ["O", 0.9487, 0.6951, 0.5079], ["O", 0.2698, 0.6443, 0.7849], ["O", 0.1557, 0.2604, 0.3888], ["Ta", 0.8448, 0.8157, 0.5213], ["O", 0.7295, 0.4992, 0.792], ["O", 0.3371, 0.4267, 0.3625], ["Ti", 0.8108, 0.0464, 0.3848], ["O", 0.8298, 0.7303, 0.114], ["O", 0.1443, 0.8385, 0.3919], ["O", 0.8622, 0.0987, 0.0381], ["O", 0.2245, 0.0133, 0.2662], ["Ta", 0.2151, 0.6291, 0.6276], ["O", 0.4405, 0.1473, 0.4164], ["O", 0.907, 0.5217, 0.3511], ["O", 0.9212, 0.8497, 0.9697], ["O", 0.7214, 0.2553, 0.9241], ["O", 0.5742, 0.1083, 0.0072], ["O", 0.5918, 0.4475, 0.9551], ["O", 0.1158, 0.0274, 0.039], ["O", 0.9959, 0.9328, 0.2019], ["O", 0.5846, 0.5364, 0.5665], ["O", 0.5362, 0.3222, 0.738], ["O", 0.7243, 0.9297, 0.4602], ["O", 0.9285, 0.5084, 0.0993], ["O", 0.1714, 0.171, 0.8945], ["O", 0.3658, 0.8725, 0.1894]]}, "run_times": ["r²SCAN and HSE06 on the channel in our DFT code, 2 runs (3 to 12 atoms): 8 to 30 s each on 16 vCPUs (AMD EPYC, Intel Xeon).", "melt, quench and vibrations of the glass with PET-MAD, 6 runs (104 atoms): 1,567 to 2,513 s each on 4 vCPUs (AMD EPYC).", "r²SCAN relaxation of the glass in our DFT code, 6 runs (104 atoms): 155 to 322 s each on 16 vCPUs (AMD EPYC, Intel Xeon).", "levels of the glass in our DFT code, once with HSE06 and twice with dielectric-dependent PBE0, 6 runs (104 atoms): 269 to 443 s each on 16 vCPUs (AMD EPYC, Intel Xeon).", "melt and quench of the film with PET-MAD, 16 runs (129 atoms): 1,943 to 2,705 s each on 4 vCPUs (AMD EPYC).", "relaxation of the sheet on the film with PET-MAD and D3, 16 runs (165 atoms): 451 to 727 s each on 4 vCPUs (AMD EPYC).", "r²SCAN+rVV10 relaxation of the stack in our DFT code, 16 runs (165 atoms): 68 to 344 s each on 16 vCPUs (AMD EPYC, Intel Xeon)."]}